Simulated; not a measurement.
{"formula": "Sr2MnReO6", "space_group": "P2_1/c", "property": "orbital make-up of the electronic states", "method": {"name": "r²SCAN+U (U = 1.7 eV on Mn), with Löwdin's projections of the states", "program": "our DFT code", "known_error": "In our tests on eleven compounds of Cr to Ni, VASP's U, which acts on other orbitals than our DFT code's, gave the d states 1 to 9 points more of the valence edge, in one made the lowest empty state another band's, and moved the d states' centre up by up to 0.4 eV and the anion's p down by up to 0.6 in the five where those were compared, while another choice of orbitals often changes a share by 10 to 60% of itself."}, "notes": ["Our DFT code projects the states on free atoms' orbitals, made orthogonal by Löwdin's method, and our own script averages over energy, so counts and shares are approximate.", "A shell's centre is the mean energy of the middle 80% of its filled states, over all its element's atoms, and its marks are the means around their 10% and 90% points. Its count includes its share of the bonds, so a formally empty shell has one too.", "What a shell has below the lowest energy that is counted, as in the 2s bands of N, O and F, is left out, so its count can be short.", "Energies are from the Fermi level, and states are counted down to −12 eV. A shell may have gaps between its marks, so its centre is a mean and needn't be a level. Weight in a distant band can pull a mark far out, and the centre too.", "The U lowers the filled states of the shell that it acts on and raises the empty ones, so these figures depend on its size.", "Densities of states are of both spins, and are converged to about 5%, except beside narrow peaks and in dips. Those at the Fermi level are averaged over about 0.1 eV, so beside a steep edge they take in its tail.", "The rest of the states lies in shells that aren't named, such as most elements' outer s, or in no orbital, as between the atoms. Most metals' empty p shells aren't projected on, so their neighbours' counts and shares take in part of that weight.", "The empty d shell of Sr is projected on for the shares, and not for the counts.", "The d shell of Sr is wide enough to take in part of the neighbours' states, so its weight at the Fermi level can be too high.", "These states are calculated without spin–orbit coupling, which would split Re 5d.", "The remaining notes are on the crystal's structure and ground state.", "The magnetic orders were compared without spin–orbit coupling, which is strong on Re, and can change which is lowest.", "r²SCAN+U can choose the wrong magnetic order, or give one to a crystal that really has none."], "caution": "The crystal's structure or ground state is in some doubt; see the notes after the results.", "values": {"filled_shells": {"Mn 3d": {"electrons_per_atom": 5.2, "centre_eV": -3.29, "lower_mark_eV": -6.1, "upper_mark_eV": -1.1}, "Re 5d": {"electrons_per_atom": 4.1, "centre_eV": -6.25, "lower_mark_eV": -7.6, "upper_mark_eV": -0.8}, "O 2p": {"electrons_per_atom": 5.1, "centre_eV": -4.61, "lower_mark_eV": -7.2, "upper_mark_eV": -2.7}}, "states_at_the_fermi_level_per_eV_per_atom": 0.17, "mean_states_per_eV_per_atom_in_ranges_from_the_fermi_level": {"−1.5 to 0 eV": 0.17, "−0.3 to 0 eV": 0.26, "0 to 0.3 eV": 0.13, "0 to 1.5 eV": 0.33}, "shares_at_the_fermi_level_percent": {"Re 5d": 55, "O 2p": 35, "Sr 4d": 4, "Mn 3d": 3, "the rest": 4}, "states_at_the_fermi_level_per_eV_per_atom_of_its_element": {"Sr 4d": 0.034, "Mn 3d": 0.046, "Re 5d": 0.9, "O 2p": 0.095}}, "structure": {"cell": {"a": 5.651, "b": 5.638, "c": 9.839, "beta": 125.31}, "sites": [["Sr", "4e", 0.2513, 0.027, 0.748], ["Mn", "2a", 0, 0, 0], ["Re", "2d", 0.5, 0, 0.5], ["O", "4e", 0.205, 0.0076, 0.2622], ["O", "4e", 0.2589, 0.705, 0.0301], ["O", "4e", 0.332, 0.2334, 0.0292]], "relaxed_in": "r²SCAN+U (U = 1.7 eV on Mn)", "starting_structure": "a calculated one from the Open Quantum Materials Database"}, "ground_state": {"method": "r²SCAN+U", "program": "our DFT code", "energy_above_hull_meV_per_atom": 0, "magnetic_order": "ferrimagnetic"}, "notes_on_the_results": {"notes": ["Within 1.5 eV of the Fermi level the density of states, per eV and atom and averaged over about 0.1 eV, is highest (0.62) at +0.85 eV. It stays above half of that from +0.33 to +1.03 eV. Within 1.5 eV of the Fermi level it is lowest (0.054) at −0.55 eV.", "The remaining notes are on the crystal's structure and ground state.", "The electrons with a U may settle in several states, and this is the lowest that a search found in this cell.", "The crystal comes out as a metal with its U, which suits insulators: a U favours moments, and an order of charges or orbitals that would open a gap can be missed."]}, "run_times": {"this_property": ["Our DFT code, r²SCAN+U single point with density of states, 2 runs (20 atoms, 245 k-points, 1,152-point k-mesh for the density of states, spin-polarised): 2.6 to 2.8 min each on 16 vCPUs (AMD EPYC).", "Of these, the runs added for the analysis of the shells (methods run: r²SCAN+U) used 42 vCPU-minutes.", "Of these, the runs added for the analysis of the Fermi level (methods run: r²SCAN+U) used 45 vCPU-minutes.", "A calculation may also rest on runs that weren't added for it."]}}